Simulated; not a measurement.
{"formula": "Mg5Ag2", "space_group": "Ibam", "property": "relaxed structure and formation energy", "method": {"name": "r²SCAN", "program": "dft", "known_error": "On alloys and other crystals with few anions or none in our tests, it missed measured formation enthalpies by 0.05 eV per atom and volumes by 1.5% on average. Its competing phases and elements may have used any of our builds. Put on one zero, their energies agreed within 0.13 meV per atom in nine of ten, but about one magnetic run in fifty ended in another state."}, "notes": ["A learned potential took the relaxation's first steps, and DFT finished it. No distortion of lower symmetry was looked for, except any that an order of spins or orbitals brings, so the crystal may be unstable against one.", "The hull is built from a list of measured and predicted phases of these elements, in the same method. Most of those were relaxed by a learned potential and then loosely by DFT, which in a few left the potential's cell as it was.", "In our tests the cohesive energies of 22 transition metals missed by 0.4 eV per atom on average, and a compound carries its elements' errors in proportion.", "The states at the Fermi level are averaged over about 0.1 eV.", "A label such as Mg1 counts that element's sites, in the structure's order.", "The formation energy is relative to hcp Mg and fcc Ag.", "Our list of phases has no other structure of this formula, so none was compared."], "structure": {"cell": {"a": 7.053, "b": 13.397, "c": 5.999}, "sites": [["Mg", "4a", 0, 0, 0.25], ["Mg", "8g", 0, 0.2326, 0.25], ["Mg", "8j", 0.1578, 0.4145, 0], ["Ag", "8j", 0.2327, 0.6233, 0]], "relaxed_in": "r²SCAN", "before_relaxation": {"source": "a calculated one from the Alexandria database", "space_group": "Ibam", "cell": {"a": 7.036, "b": 13.469, "c": 6.122}, "sites": [["Mg", "4a", 0, 0, 0.25], ["Mg", "8g", 0, 0.2332, 0.25], ["Mg", "8j", 0.159, 0.4141, 0], ["Ag", "8j", 0.2342, 0.6234, 0]]}}, "values": {"formation_energy_eV_per_atom": -0.113, "energy_above_hull_meV_per_atom": 30, "cohesive_energy_eV_per_atom": 2.16, "band_gap_eV": 0.0, "states_at_fermi_level_per_eV_per_atom": 0.35, "unenhanced_sommerfeld_coefficient_mJ_per_K2_per_mol_of_atoms": 0.83, "density_g_per_cm3": 3.95, "volume_Å3_per_atom": 20.25, "magnetic_order": "none", "dimensions_of_bonding": 3, "is_polar": false, "nearest_neighbours_Å": {"Mg–Ag": 2.8}, "neighbours": {"Mg1": "4 Ag at 2.92 Å and 8 Mg (2 at 3.00, 4 at 3.06 and 2 at 3.12 Å) [distorted cuboctahedron]", "Mg2": "4 Ag (2 at 2.82 and 2 at 2.94 Å) and 9 Mg at 3.00 to 3.56 Å", "Mg3": "4 Ag (1 at 2.80, 1 at 2.85 and 2 at 3.09 Å) and 7 Mg at 3.06 to 3.46 Å", "Ag": "10 Mg at 2.80 to 3.09 Å"}, "lowest_mixture_of_other_formulas": [{"formula": "Mg2Ag", "space_group": "Fd-3m", "share_of_atoms": 0.607, "formation_energy_eV_per_atom": -0.16, "structure_is_from": "Alexandria"}, {"formula": "Mg26Ag7", "space_group": "Fm-3", "share_of_atoms": 0.393, "formation_energy_eV_per_atom": -0.117, "structure_is_from": "the Materials Project"}], "energy_above_that_mixture_meV_per_atom": 30}, "notes_on_the_results": {"notes": ["The relaxed crystal is itself among the listed phases, one from Alexandria.", "No moments survive from a start with parallel spins."]}, "run_times": {"relaxation_and_ground_state": ["The learned potential PET-MAD, first guess at the structure, which DFT may not use (14 atoms): 16 s on 4 vCPUs (AMD EPYC).", "r²SCAN single point, 4 runs (14 atoms): from 8 s (120 k-points, light settings) to 28 s (120 k-points, spin-polarised, light settings) on 4 vCPUs, summing to 65 s.", "r²SCAN relaxation, 2 runs (14 atoms): 22 s (128 k-points, 5 steps) and 74 s (320 k-points, 4 steps) on 4 vCPUs (Intel Xeon).", "r²SCAN single point with band energies (14 atoms, 147 k-points, bands at 132 k-points): 28 s on 4 vCPUs (Intel Xeon 6975P-C).", "Together these used 14 vCPU-minutes."]}}